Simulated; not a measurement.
{"formula": "SrAl2S4", "space_group": "Fddd", "property": "Seebeck coefficient against doping and temperature", "of": {"carriers": "electrons"}, "method": {"name": "Boltzmann equation at a constant relaxation time, on HSE06's bands with spin–orbit coupling, as our own script fitted them to its levels and r²SCAN's", "program": "The DFT code and BoltzTraP2 26.3.1", "known_error": "In our only tests with gaps over 1 eV in r²SCAN, on three oxides and TiCoSb, whose gaps reach 2.2 eV, it fell short of all 14 measured coefficients, typically by a third."}, "notes": ["BoltzTraP2 interpolated the bands from 98 k-points that symmetry leaves distinct, and misses further points near the edges by about 4 meV.", "Each mass is that of one parabolic band with as many electrons and the same conductivity or Seebeck coefficient.", "The values without an axis are for grains of all orientations side by side.", "While one sign of carrier conducts, the coefficient depends on how the relaxation time changes with energy, and not on its length. The second set of values has scattering in proportion to the density of states, which in doped crystals missed measurements by more, nearly always falling short, and sometimes had the wrong sign.", "Doping only moves the Fermi level in the static crystal's bands, which is crude at 10²¹ per cm³. Phonon drag and polarons are left out, and whether the crystal can be so doped or so heated isn't calculated.", "The remaining notes are on the crystal's structure and ground state.", "The gap in r²SCAN is typically 20 to 30% too narrow, by our tests."], "values": {"net_doping_per_cm3": [1e+18, 1e+19, 1e+20, 1e+21], "seebeck_coefficient_microvolt_per_K": {"300 K": [-500, -307, -146, -35], "600 K": [-612, -415, -227, -61], "900 K": [-663, -465, -270, -86]}, "seebeck_coefficient_with_scattering_by_density_of_states_microvolt_per_K": {"300 K": [-420, -229, -80, 0], "600 K": [-528, -332, -151, -11], "900 K": [-589, -391, -200, -31]}, "seebeck_coefficient_by_axis_microvolt_per_K": {"a": {"300 K": [-494, -301, -135, -44], "600 K": [-605, -408, -221, -69], "900 K": [-661, -463, -269, -92]}, "b": {"300 K": [-487, -295, -146, -28], "600 K": [-611, -414, -229, -56], "900 K": [-662, -464, -270, -84]}, "c": {"300 K": [-535, -341, -169, -24], "600 K": [-630, -432, -236, -51], "900 K": [-666, -468, -270, -77]}}, "conductivity_over_relaxation_time_1e18_per_ohm_m_s": {"300 K": [0.036, 0.36, 3.5, 28], "600 K": [0.033, 0.33, 3.2, 24], "900 K": [0.028, 0.28, 2.7, 19]}, "conductivity_over_relaxation_time_by_axis_1e18_per_ohm_m_s": {"a": {"300 K": [0.058, 0.58, 5.4, 40], "600 K": [0.05, 0.49, 4.7, 34], "900 K": [0.041, 0.4, 3.9, 28]}, "b": {"300 K": [0.031, 0.3, 2.7, 24], "600 K": [0.027, 0.27, 2.6, 19], "900 K": [0.022, 0.22, 2.1, 15]}, "c": {"300 K": [0.02, 0.2, 2.4, 21], "600 K": [0.023, 0.23, 2.4, 17], "900 K": [0.02, 0.2, 2.0, 14]}}, "fermi_level_above_the_conduction_band_bottom_eV": {"300 K": [-0.08, -0.02, 0.07, 0.25], "600 K": [-0.23, -0.11, 0.03, 0.23], "900 K": [-0.4, -0.23, -0.04, 0.21]}, "conductivity_mass_in_electron_masses": {"300 K": [0.78, 0.78, 0.8, 1.0], "600 K": [0.85, 0.85, 0.87, 1.2], "900 K": [1.0, 1.0, 1.1, 1.5]}, "seebeck_mass_in_electron_masses": {"300 K": [1.1, 1.1, 1.3, 1.2], "600 K": [1.3, 1.3, 1.3, 1.0], "900 K": [1.2, 1.2, 1.2, 1.0]}, "highest_power_factor_over_relaxation_time_1e10_W_per_m_K2_s": {"300 K": 8.6, "600 K": 20, "900 K": 24}, "doping_at_that_power_factor_per_cm3": {"300 K": 3e+20, "600 K": 3e+20, "900 K": 3e+20}, "seebeck_coefficient_at_that_power_factor_microvolt_per_K": {"300 K": -96, "600 K": -156, "900 K": -179}, "with_a_coefficient_of_at_least_100_microvolt_per_K": {"highest_power_factor_over_relaxation_time_1e10_W_per_m_K2_s": {"300 K": 8.6}, "doping_at_that_power_factor_per_cm3": {"300 K": 2e+20}, "seebeck_coefficient_at_that_power_factor_microvolt_per_K": {"300 K": -102}}, "gap_of_these_bands_eV": 4.8}, "structure": {"origin_choice": 2, "cell": {"a": 12.174, "b": 20.55, "c": 21.04}, "sites": [["Sr", "8a", 0.125, 0.125, 0.125], ["Sr", "8b", 0.125, 0.125, 0.625], ["Sr", "16g", 0.125, 0.125, 0.3736], ["Al", "32h", 0.084, 0.303, 0.2499], ["Al", "32h", 0.1219, 0.2627, 0.7504], ["S", "32h", 0.0007, 0, 0.9189], ["S", "32h", 0.0009, 0.2503, 0.6693], ["S", "32h", 0.0097, 0.3459, 0.4992], ["S", "32h", 0.014, 0.0747, 0.7507]], "relaxed_in": "r²SCAN", "starting_structure": "a calculated one from the Materials Project"}, "ground_state": {"method": "r²SCAN", "program": "dft", "energy_above_hull_meV_per_atom": 0, "magnetic_order": "none"}, "notes_on_the_results": {"notes": ["The bands are r²SCAN's, corrected by a fit to HSE06's own levels at 45 k-points. Near the edges the fit misses a point that is left out of it by about 9 meV, on average.", "The bands have a gap of 4.80 eV, against a gap of 4.16 eV in r²SCAN with spin–orbit coupling.", "Within 0.3 eV of their bottom, the conduction bands have minima at Γ (one valley), at Γ (one valley, 0.10 eV higher) and at Γ (one valley, 0.14 eV higher). Near the conduction band's bottom the fit misses one of HSE06's own levels by 26 meV, so a valley there may be only the fit's, and the electrons' masses and coefficients may be well off.", "The highest power factor is sought among the dopings of 10¹⁷ to 10²¹ per cm³ that give the coefficient the carriers' own sign, and leave the Fermi level within 0.5 eV of the gap. At 300 K its coefficient is under 100 μV/K in size, so the carriers' own conduction of heat would leave a poor thermoelectric."]}, "run_times": {"this_property": ["r²SCAN+SOC single point with band energies, 6 runs (56 atoms, 2×2×2 k-mesh): from 74 s (bands at 3 k-points) to 6.4 min (bands at 39 k-points) on 16 vCPUs (Intel Xeon), summing to 23 min.", "Gaussian-process model of a hybrid's correction to the bands, 4 runs: 1 to 3 s each on 4 vCPUs (AMD EPYC), summing to 8 s.", "HSE06+SOC single point with band energies, 7 runs (56 atoms, 4 k-points, bands at 6 k-points, light settings): 15 to 32 min each on 8 vCPUs (Intel Xeon), summing to 2.8 h.", "BoltzTraP2, band interpolation and Boltzmann transport (56 atoms, 55 bands, 98 irreducible k-points): 5 s on 4 vCPUs (AMD EPYC).", "BoltzTraP2, band interpolation and search for valleys (56 atoms, 55 bands, 98 irreducible k-points): 2 s on 4 vCPUs (AMD EPYC).", "Together these used 28 vCPU-hours."]}}